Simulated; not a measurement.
{"formula": "NaGe3P3", "space_group": "Pmc2_1", "property": "formation and cohesive energy", "units": {"formation energy": "eV per atom", "cohesive energy": "eV per atom"}, "notes": ["The measured volume is a single paper's, mostly at room temperature, and other papers' can differ from it by 1 or 2%.", "These energies are for 0 K, without zero-point motion, and without spin–orbit coupling unless their method names it.", "The starting structure is a measured one from the Crystallography Open Database, with 14 atoms in the primitive cell.", "A method without structure_from relaxed the crystal itself. Its time sums all of its runs on this crystal, with any search of magnetic orders. A method with structure_from starts from that ground state, whose runs its time leaves out, and so does one with relaxed_again_from, which then relaxes the crystal by its own method. Runs on elements and free atoms, which many crystals share, are mostly left out too. Machines differ, so like runs' times can differ severalfold. K-points are counted before symmetry."], "calculated": {"the local density approximation": [{"method": "LDA", "program": "our DFT code", "notes": ["Its PAW files were made for PBE, and in tests two programs' LDA formation energies typically differed by 0.01 eV per atom, and by 0.02 in oxides."], "values": {"formation energy": -0.168}, "volume_above_measured_percent": -5.2, "vCPU_hours": 0.34, "longest_run": "Our DFT code, LDA relaxation (14 atoms, 40 k-points, 9 steps): 90 s on 4 vCPUs (Intel Xeon)"}], "GGAs": [{"method": "AM05", "program": "VASP 6.6.1", "values": {"formation energy": -0.173}, "volume_above_measured_percent": 1.0}, {"method": "BLYP", "program": "our DFT code", "values": {"formation energy": -0.214}, "volume_above_measured_percent": 12.2, "vCPU_hours": 0.33, "longest_run": "Our DFT code, BLYP relaxation (14 atoms, 32 k-points, 10 steps): 88 s on 4 vCPUs (Intel Xeon)"}, {"method": "PBE", "program": "VASP 6.6.1", "values": {"formation energy": -0.191}, "volume_above_measured_percent": 4.1}, {"method": "PBE", "program": "our DFT code", "values": {"formation energy": -0.194}, "volume_above_measured_percent": 4.1, "vCPU_hours": 0.31, "longest_run": "Our DFT code, PBE single point with band energies (14 atoms, 32 k-points, bands at 71 k-points): 84 s on 4 vCPUs (Intel Xeon)"}, {"method": "PBEsol", "program": "our DFT code", "values": {"formation energy": -0.173}, "volume_above_measured_percent": -1.1, "vCPU_hours": 0.33, "longest_run": "Our DFT code, PBEsol relaxation (14 atoms, 32 k-points, 10 steps): 78 s on 4 vCPUs (Intel Xeon)"}, {"method": "PBEsol", "program": "VASP 6.6.1", "values": {"formation energy": -0.17}, "volume_above_measured_percent": -1.1}, {"method": "revPBE", "program": "our DFT code", "values": {"formation energy": -0.194}, "volume_above_measured_percent": 8.4, "vCPU_hours": 0.33, "longest_run": "Our DFT code, revPBE single point with band energies (14 atoms, 36 k-points, bands at 72 k-points): 98 s on 4 vCPUs (Intel Xeon)"}, {"method": "RPBE", "program": "our DFT code", "values": {"formation energy": -0.194}, "volume_above_measured_percent": 9.4, "vCPU_hours": 0.36, "longest_run": "Our DFT code, RPBE single point with band energies (14 atoms, 36 k-points, bands at 72 k-points): 96 s on 4 vCPUs (Intel Xeon)"}], "GGAs with dispersion forces": [{"method": "BEEF-vdW", "program": "VASP 6.6.1", "values": {"formation energy": -0.2}, "volume_above_measured_percent": 4.3}, {"method": "optB86b-vdW", "program": "VASP 6.6.1", "values": {"formation energy": -0.189}, "volume_above_measured_percent": -0.1}, {"method": "optB88-vdW", "program": "VASP 6.6.1", "values": {"formation energy": -0.205}, "volume_above_measured_percent": 1.6}, {"method": "PBE+D3", "program": "our DFT code", "values": {"formation energy": -0.182}, "volume_above_measured_percent": -3.1, "vCPU_hours": 0.29, "longest_run": "Our DFT code, PBE+D3 relaxation (14 atoms, 32 k-points, 9 steps): 54 s on 4 vCPUs (Intel Xeon)"}, {"method": "rev-vdW-DF2", "program": "VASP 6.6.1", "values": {"formation energy": -0.183}, "volume_above_measured_percent": 0.5}, {"method": "revPBE+D3", "program": "our DFT code", "values": {"formation energy": -0.167}, "volume_above_measured_percent": -6.0, "vCPU_hours": 0.3, "longest_run": "Our DFT code, revPBE+D3 relaxation (14 atoms, 32 k-points, 9 steps): 69 s on 4 vCPUs (Intel Xeon)"}, {"method": "rVV10", "program": "VASP 6.6.1", "values": {"formation energy": -0.191}, "volume_above_measured_percent": 2.6}, {"method": "vdW-DF-cx", "program": "VASP 6.6.1", "values": {"formation energy": -0.178}, "volume_above_measured_percent": -0.6}, {"method": "vdW-DF2", "program": "VASP 6.6.1", "values": {"formation energy": -0.219}, "volume_above_measured_percent": 10.5}, {"method": "vdW-DF3-opt2", "program": "VASP 6.6.1", "values": {"formation energy": -0.18}, "volume_above_measured_percent": -0.3}], "meta-GGAs": [{"method": "LAK", "program": "VASP 6.6.1", "values": {"formation energy": -0.218}, "volume_above_measured_percent": 4.1}, {"method": "MS2", "program": "VASP 6.6.1", "values": {"formation energy": -0.204}, "volume_above_measured_percent": -0.2}, {"method": "OFR2", "program": "VASP 6.6.1", "notes": ["In our tests this functional took one or more elements, which it isn't run on, to energies that seem too low by over 0.1 eV per atom. A compound could do the same."], "values": {"formation energy": -0.193}, "volume_above_measured_percent": -1.4}, {"method": "revTPSS", "program": "VASP 6.6.1", "notes": ["In our tests this functional took one or more elements, which it isn't run on, to energies that seem too low by over 0.1 eV per atom. A compound could do the same."], "values": {"formation energy": -0.204}, "volume_above_measured_percent": 0.6}, {"method": "r²SCAN", "program": "our DFT code", "values": {"formation energy": -0.222, "cohesive energy": 3.49}, "volume_above_measured_percent": 1.2, "vCPU_hours": 0.21, "longest_run": "Our DFT code, r²SCAN single point with band energies (14 atoms, 32 k-points, bands at 71 k-points): 51 s on 4 vCPUs (Intel Xeon Platinum 8488C)"}, {"method": "r²SCAN", "program": "VASP 6.6.1", "values": {"formation energy": -0.222, "cohesive energy": 3.49}, "volume_above_measured_percent": 1.0}, {"method": "r²SCAN", "program": "ABINIT 10.8.3", "values": {"formation energy": -0.221}, "volume_above_measured_percent": 1.5}, {"method": "r²SCAN+D3", "program": "our DFT code", "values": {"formation energy": -0.219}, "volume_above_measured_percent": -1.9, "vCPU_hours": 0.33, "longest_run": "Our DFT code, r²SCAN+D3 relaxation (14 atoms, 32 k-points, 9 steps): 89 s on 4 vCPUs (Intel Xeon)"}, {"method": "r²SCAN+D4", "program": "our DFT code", "values": {"formation energy": -0.211}, "volume_above_measured_percent": -0.7, "vCPU_hours": 0.32, "longest_run": "Our DFT code, r²SCAN+D4 relaxation (14 atoms, 32 k-points, 7 steps): 74 s on 4 vCPUs (Intel Xeon)"}, {"method": "r²SCAN+rVV10", "program": "our DFT code", "values": {"formation energy": -0.214, "cohesive energy": 3.64}, "volume_above_measured_percent": -1.1, "vCPU_hours": 0.35, "longest_run": "Our DFT code, r²SCAN+rVV10 single point (14 atoms, 120 k-points): 62 s on 4 vCPUs (Intel Xeon)"}, {"method": "r²SCAN-L", "program": "VASP 6.6.1", "notes": ["In our tests this functional took one or more elements, which it isn't run on, to energies that seem too low by over 0.1 eV per atom. A compound could do the same."], "values": {"formation energy": -0.219}, "volume_above_measured_percent": 0.7}, {"method": "SCAN", "program": "VASP 6.6.1", "values": {"formation energy": -0.208}, "volume_above_measured_percent": 0.2}], "hybrid functionals": [{"method": "B3LYP", "program": "our DFT code", "values": {"formation energy": -0.231}, "volume_above_measured_percent": 7.7, "vCPU_hours": 1.4, "longest_run": "Our DFT code, B3LYP relaxation (14 atoms, 20 k-points, 9 steps): 86 s on 16 vCPUs (Intel Xeon)"}, {"method": "HSE06", "program": "our DFT code", "values": {"formation energy": -0.206}, "volume_above_measured_percent": 1.8, "vCPU_hours": 1.0, "longest_run": "Our DFT code, r²SCAN relaxation (14 atoms, 20 k-points, 7 steps): 62 s on 4 vCPUs (Intel Xeon)"}, {"method": "HSE06", "program": "VASP 6.6.1", "values": {"formation energy": -0.203}, "volume_above_measured_percent": 1.7}, {"method": "HSE06+D3", "program": "our DFT code", "values": {"formation energy": -0.199}, "volume_above_measured_percent": -6.2, "vCPU_hours": 1.2, "longest_run": "Our DFT code, r²SCAN+rVV10 single point (14 atoms, 120 k-points): 62 s on 4 vCPUs (Intel Xeon)"}, {"method": "HSEsol", "program": "our DFT code", "values": {"formation energy": -0.194}, "volume_above_measured_percent": -1.4, "vCPU_hours": 2.7, "longest_run": "Our DFT code, HSEsol relaxation (14 atoms, 20 k-points, 5 steps): 4.1 min on 16 vCPUs (Intel Xeon)"}, {"method": "PBE0", "program": "our DFT code", "values": {"formation energy": -0.21}, "volume_above_measured_percent": 1.5, "vCPU_hours": 1.1, "longest_run": "Our DFT code, PBE0 single point with band energies (14 atoms, 48 k-points, bands at 4 k-points): 68 s on 16 vCPUs (Intel Xeon)"}, {"method": "r²SCAN0", "program": "our DFT code", "values": {"formation energy": -0.223}, "volume_above_measured_percent": 0.2, "vCPU_hours": 1.6, "longest_run": "Our DFT code, r²SCAN0 single point with band energies (14 atoms, 48 k-points, bands at 3 k-points): 87 s on 16 vCPUs (Intel Xeon)"}, {"method": "r²SCANh", "program": "our DFT code", "values": {"formation energy": -0.223}, "volume_above_measured_percent": 0.7, "vCPU_hours": 1.2, "longest_run": "Our DFT code, r²SCANh relaxation (14 atoms, 20 k-points, 5 steps): 56 s on 16 vCPUs (Intel Xeon)"}]}, "notes_on_the_results": {"notes_on_several_methods": [{"methods": "all", "note": "Its formation energy is from bcc Na (space group Im-3m), Ge (space group Fd-3m) and black P (space group Cmce; measured enthalpies usually start from red P or else from white P, which lies higher)."}]}}